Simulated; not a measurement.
{"material": "amorphous Si₄₇Y₃₁Al₂₂ oxide", "family": "silicate glasses and oxynitrides", "design": {"base": "Si", "second": "Al", "second_percent": 22, "third": "Y", "third_percent": 31, "fourth": null, "fourth_percent": 0, "nitrogen": 0}, "nominal_atomic_percent": {"Al": 8.04, "O": 63.44, "Si": 17.18, "Y": 11.33}, "method": "One cell of this glass, which learned potentials quenched from the melt and DFT then relaxed. One cell's values scatter about the glass's. Springs kept the hot anions from pairing. So fast a quench leaves more disorder than a real glass has, and the composition may really crystallise or unmix. VASP then calculated the cells in r²SCAN+rVV10 at one k-point, without spin. A cell counts as relaxed if no force is over 0.15 eV/Å. A learned potential proposes how the ions follow a strain or a field, and directions in which it slides are pinned. That can leave one cell's modulus a fifth too high. The moduli are Voigt's averages, an upper bound. Neighbours are counted within 1.32 times the cation's usual distance to its three nearest anions, and their means are over the cations. The mean bond length averages each kind of bond's median. The formation energy is from the elements' crystals and molecules, whose runs had their own cutoff and k-meshes, with no correction. The electrons' responses are plain r²SCAN's. The spectrum is of independent electrons on a finer mesh, with the empty bands raised by HSE06's shift. Tauc's line is fitted where α is 30,000 to 200,000 per cm, and no gap is given where it ends well below the cells' lowest transitions. The index is at 633 nm, from ε∞ in a finite field, with that spectrum's dispersion.", "check_against_measurements": {"summary": "Against measurements on dense films and bulk glasses of oxides and oxynitrides, this method's mean error, and its root-mean-square error in a change, were: density 1% low and 5% (45 cases); Young's modulus 18% low and 21% (29 cases); index 1% high and 3% (34 cases); dielectric constant κ 3% low and 37% (76 cases); Tauc gap 13% low and 23% (31 cases, and 1 with no value). Over amorphous materials of all sorts, they were 1% high and 2% for 50 bond lengths, and 1% high and 13% for 53 coordination numbers. No formation energy or thermal conductivity was compared.", "properties": {"density": {"bar": "met", "least_change_taken_as_resolved": "12%"}, "Young's modulus": {"bar": "missed, with an error in a change of 21% (23% among films), against a bar of 11% and 64% for predicting no change", "least_change_taken_as_resolved": "26%"}, "refractive index": {"bar": "missed, with an error in a change of 4.1% among films, against a bar of 3.5% and 19% for predicting no change", "least_change_taken_as_resolved": "7%"}, "dielectric constant κ": {"bar": "missed, with an error in a change of 37% (45% among films), against a bar of 15% and 90% for predicting no change", "least_change_taken_as_resolved": "45%"}, "Tauc gap": {"bar": "missed, with an error in a change of 23%, against a bar of 9% and 39% for predicting no change", "least_change_taken_as_resolved": "26%"}, "mean bond length": {"bar": "missed, with an error in a change of 2.7% among films, against a bar of 2% and 22% for predicting no change", "least_change_taken_as_resolved": "4%"}, "mean coordination number": {"bar": "missed, with an error in a change of 13% (15% among films), against a bar of 10% and 69% for predicting no change", "least_change_taken_as_resolved": "17%"}}}, "atoms_in_the_cell": {"Al": 8, "O": 61, "Si": 17, "Y": 10}, "density_g_per_cm3": 3.446, "youngs_modulus_gpa": 87.297, "mean_coordination": 4.857, "mean_bond_length_angstrom": 1.953, "formation_energy_ev_per_atom": -3.28, "static_dielectric_constant": 8.871, "refractive_index": 1.688, "tauc_gap_ev": 6.363, "bulk_modulus_gpa": 71.34, "shear_modulus_gpa": 33.678, "electronic_dielectric_constant": 2.804, "hse06_gap_between_levels_at_gamma_ev": 5.692, "failures": [], "structure_from_the_learned_potential": {"cubic_cell_side_angstrom": 10.729, "positions_angstrom": {"Al": [[5.583, 9.154, 4.439], [7.998, 6.012, 1.773], [1.548, 7.142, 4.487], [10.078, 6.428, 5.675], [8.152, 9.401, 1.568], [9.238, 10.012, 9.326], [3.254, 10.398, 6.654], [2.817, 10.102, 0.673]], "O": [[4.833, 6.699, 0.924], [8.283, 2.322, 10.488], [0.61, 5.636, 4.699], [6.873, 10.276, 4.651], [6.731, 6.717, 7.637], [3.316, 1.743, 4.078], [1.266, 1.128, 7.778], [4.172, 0.776, 7.643], [1.924, 0.065, 5.485], [7.391, 4.607, 0.878], [5.959, 7.488, 4.938], [2.484, 8.325, 0.518], [8.47, 1.492, 4.634], [1.092, 10.004, 1.437], [8.234, 2.315, 2.118], [1.302, 2.649, 5.65], [6.69, 10.39, 1.667], [9.772, 5.546, 1.713], [8.658, 8.603, 8.482], [4.579, 4.291, 9.109], [9.076, 10.159, 0.295], [8.61, 6.909, 4.906], [3.977, 0.332, 1.661], [2.933, 2.88, 0.367], [1.203, 7.676, 2.837], [0.248, 3.534, 8.0], [2.19, 5.776, 8.277], [5.778, 2.508, 0.757], [0.661, 1.534, 3.501], [2.465, 4.289, 2.436], [8.651, 0.719, 8.382], [4.725, 9.283, 0.217], [1.374, 5.236, 0.248], [0.309, 9.786, 8.92], [9.66, 5.656, 7.149], [2.592, 0.212, 9.882], [4.357, 5.361, 6.865], [6.809, 5.961, 3.126], [9.851, 5.358, 9.725], [0.176, 1.347, 10.186], [6.199, 9.224, 7.672], [4.144, 7.484, 9.118], [6.615, 7.838, 9.95], [9.26, 10.038, 5.645], [6.445, 2.077, 8.586], [5.667, 2.888, 6.211], [0.16, 7.497, 0.301], [3.247, 7.203, 4.748], [8.459, 3.583, 8.244], [0.405, 3.129, 1.408], [8.073, 7.716, 1.595], [4.534, 4.436, 4.006], [6.427, 2.912, 3.732], [4.908, 8.876, 2.861], [2.804, 3.241, 7.802], [9.025, 10.21, 2.942], [2.542, 8.967, 7.406], [0.47, 7.814, 5.76], [6.731, 5.011, 5.479], [4.558, 9.757, 5.684], [8.958, 3.965, 4.052]], "Si": [[7.12, 8.098, 8.407], [5.193, 9.941, 1.649], [1.097, 8.342, 1.41], [8.052, 2.725, 3.691], [5.069, 7.697, 10.438], [8.032, 2.101, 8.93], [10.584, 5.846, 0.372], [1.38, 2.694, 7.269], [9.802, 4.592, 8.296], [7.156, 6.38, 4.649], [8.462, 10.595, 4.408], [7.314, 3.018, 0.88], [1.85, 1.427, 4.577], [1.104, 0.484, 9.294], [5.699, 3.82, 4.91], [3.415, 4.782, 8.049], [1.8, 3.839, 1.004]], "Y": [[1.967, 7.692, 9.14], [0.309, 9.725, 6.594], [10.257, 1.032, 1.494], [4.467, 6.459, 3.028], [4.492, 7.589, 6.802], [4.183, 2.72, 2.401], [6.133, 0.543, 6.795], [4.324, 2.107, 9.509], [0.317, 3.893, 3.523], [6.334, 4.564, 7.725]]}}, "structure_relaxed_by_dft": {"cubic_cell_side_angstrom": 10.723, "positions_angstrom": {"Al": [[5.566, 9.144, 4.435], [7.982, 6.012, 1.776], [1.542, 7.149, 4.491], [10.063, 6.421, 5.666], [8.157, 9.4, 1.571], [9.25, 9.984, 9.33], [3.238, 10.391, 6.647], [2.836, 10.082, 0.667]], "O": [[4.832, 6.685, 0.92], [8.291, 2.307, 10.492], [0.612, 5.64, 4.694], [6.857, 10.27, 4.638], [6.733, 6.699, 7.65], [3.281, 1.754, 4.049], [1.262, 1.118, 7.772], [4.161, 0.772, 7.635], [1.902, 0.062, 5.48], [7.394, 4.605, 0.871], [5.953, 7.487, 4.942], [2.477, 8.307, 0.516], [8.456, 1.492, 4.651], [1.101, 10.005, 1.431], [8.243, 2.326, 2.133], [1.292, 2.647, 5.647], [6.698, 10.396, 1.622], [9.759, 5.545, 1.716], [8.672, 8.577, 8.485], [4.586, 4.278, 9.095], [9.089, 10.146, 0.302], [8.598, 6.902, 4.895], [3.984, 0.35, 1.649], [2.948, 2.907, 0.358], [1.206, 7.669, 2.834], [0.253, 3.527, 8.007], [2.195, 5.77, 8.245], [5.787, 2.496, 0.76], [0.623, 1.534, 3.502], [2.501, 4.366, 2.408], [8.689, 0.703, 8.384], [4.702, 9.278, 0.219], [1.365, 5.264, 0.221], [0.323, 9.774, 8.939], [9.643, 5.635, 7.132], [2.601, 0.218, 9.88], [4.369, 5.345, 6.847], [6.792, 5.944, 3.121], [9.83, 5.356, 9.715], [0.185, 1.367, 10.185], [6.21, 9.217, 7.66], [4.141, 7.475, 9.108], [6.608, 7.86, 9.95], [9.241, 10.018, 5.652], [6.458, 2.042, 8.591], [5.672, 2.869, 6.218], [0.139, 7.507, 0.3], [3.244, 7.205, 4.747], [8.459, 3.562, 8.245], [0.442, 3.151, 1.411], [8.059, 7.716, 1.609], [4.52, 4.422, 4.015], [6.426, 2.918, 3.738], [4.91, 8.882, 2.849], [2.806, 3.229, 7.79], [9.015, 10.212, 2.945], [2.535, 8.96, 7.404], [0.459, 7.811, 5.762], [6.716, 5.009, 5.484], [4.539, 9.753, 5.674], [8.961, 3.97, 4.076]], "Si": [[7.124, 8.088, 8.402], [5.198, 9.95, 1.642], [1.089, 8.343, 1.409], [8.052, 2.73, 3.709], [5.062, 7.693, 10.431], [8.047, 2.077, 8.93], [10.561, 5.857, 0.364], [1.379, 2.685, 7.266], [9.793, 4.579, 8.288], [7.139, 6.374, 4.644], [8.45, 10.59, 4.414], [7.323, 3.01, 0.888], [1.821, 1.424, 4.57], [1.111, 0.488, 9.299], [5.687, 3.814, 4.924], [3.421, 4.766, 8.029], [1.824, 3.882, 0.989]], "Y": [[1.962, 7.673, 9.132], [0.292, 9.715, 6.614], [10.253, 1.05, 1.494], [4.419, 6.427, 3.013], [4.485, 7.578, 6.8], [4.187, 2.734, 2.396], [6.12, 0.538, 6.784], [4.335, 2.089, 9.515], [0.317, 3.91, 3.513], [6.344, 4.553, 7.73]]}}, "run_times": ["melt and quench on the learned potential PET-MAD-S 1.6 (with VASP's single points, to correct its pressure), 6 runs (96 to 104 atoms): 6,535 to 7,259 s each on 4 vCPUs (AMD EPYC).", "r²SCAN+rVV10 relaxation in VASP, 6 runs (96 to 104 atoms): 209 to 624 s each on 16 vCPUs (Intel Xeon).", "r²SCAN response to a field in VASP, 4 runs (96 to 104 atoms): 952 to 1,235 s each on 16 vCPUs (AMD EPYC, Intel Xeon).", "r²SCAN+rVV10 force constants in VASP, 4 runs (96 to 104 atoms): 425 to 654 s each on 16 vCPUs (AMD EPYC, Intel Xeon).", "r²SCAN+rVV10 elastic constants in VASP, 6 runs (96 to 104 atoms): 608 to 1,483 s each on 16 vCPUs (AMD EPYC, Intel Xeon).", "HSE06 levels in VASP, 4 runs (96 to 104 atoms): 157 to 286 s each on 16 vCPUs (AMD EPYC, Intel Xeon).", "r²SCAN optical spectrum in VASP, 4 runs (96 to 104 atoms): 410 to 914 s each on 16 vCPUs (AMD EPYC, Intel Xeon)."]}